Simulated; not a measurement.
{"property": "adsorption energy beyond DFT", "adsorbate": "N", "adsorbate_name": "nitrogen atom", "adsorbate_formula": "N", "surface": "bare θ-TaN(0001), ending in Ta", "series": ["Adsorption of single atoms on bare θ-TaN(0001), ending in Ta, changing the element", "Adsorption of NHx on bare θ-TaN(0001), ending in Ta, changing the number of H", "Adsorption of N on the bare close-packed faces of TiN, TaN and WC, changing the compound"], "definition": "The energy of the slab with one adsorbate, less those of the relaxed clean slab and the free adsorbate, so that a negative one means binding. It has no zero-point, thermal or spin–orbit term.", "slab": "The slab was cut from the bulk crystal, with 7 atomic layers, and Ta outermost on both sides. The lowest 3 are held at the bulk's places. Its cell has 48 Ta and 36 N, and one adsorbate on one side, which is 1.12 per nm².", "structures": "A value beyond DFT is from single points in our DFT code on r²SCAN+rVV10's lattice and structures, and not at its own minimum. The structure with the adsorbate is the lowest found in which it stays whole, from poses that learned potentials proposed. It is bonded to 3 Ta of the surface, in a hollow with an atom of the next layer beneath it.", "methods": {"RPA": "Exact exchange and the RPA's correlation on PBEsol's orbitals, with PAW, cutoffs of 570 eV for the orbitals and 200 eV for the response, and our DFT code's own corrections for that cutoff and for the mesh. It takes the whole slab, without spin, in a cell 22 Å high, with a shifted 2×2 mesh, and the free adsorbate in a box, spin-polarised, with 3 unpaired electrons. The slab has Fermi–Dirac smearing of 0.1 eV.", "the functionals": "Plane-wave PAW DFT in our DFT code, with a dipole correction and Gaussian smearing of 0.2 eV, extrapolated to none. r²SCAN+rVV10 relaxed the slabs at a cutoff of 570 eV with a shifted 2×2 mesh, and their energies are single points with a shifted 3×3 mesh. rev-vdW-DF2, vdW-DF2 and RPBE each relaxed the lowest structure and its references again, with no search of its own (so a looser form may be lower in it) and with the slab scaled to its own lattice, at 510 eV (570 for vdW-DF2). VASP 6.6.1 repeated the main single points at 600 eV, from two starts of the spins and with a free moment. Its slabs had real-space projectors, and each of their starts began with a rough run in RPBE. The free adsorbate is in a box, at Γ with 0.01 eV of smearing. Our DFT code's cutoffs are the middle of a smooth edge, and its single points have its search for lower electronic states. The slab's runs have no spin, and that with the adsorbate was tested for a magnetic state."}, "known_errors": {"beyond DFT": "This sort of face and adsorbate is unchecked against measurements. In tests of convergence alone, a finer mesh or a higher response cutoff moved the RPA by 0.01 eV (1%) on average.", "the functionals": "Against 5 measured energies of small molecules on RuO₂, IrO₂ and TiN, r²SCAN+rVV10 failed our check. It missed them by 0.47 eV on average (41% of their mean), mostly binding too strongly. The other methods' errors in the energies were 31% in rev-vdW-DF2, 17% in vdW-DF2 and 36% in RPBE. Against the RPA on its own structures, on Cu, Ru, Mo and TiN, r²SCAN+rVV10 bound molecules more strongly by 0.42 eV on average (44%, in 38 cases), and atoms and radicals by 0.45 eV (12%, in 17). rev-vdW-DF2 did so by 21% and 13%. In 70 random cases, two searches that were at least as thorough as this one differed by over 0.05 eV in five (by up to 1.2 eV, or about 50%), and in a sixth only one of them found a minimum with the molecule whole. So a lower structure is missed in a few per cent or more. In 25 cases, 1.3 to 2 times the area moved the energy by 0.02 eV on average (1%), and 0.19 at most. On ten metallic faces two more held layers moved CO's and O's energies by 0.06 eV on average (2%), and by 0.13 at most."}, "notes": ["θ-TaN has the structure of WC, and isn't the usual hexagonal phase, ε. Barrier films are mostly cubic or amorphous.", "The energies here count from a higher, metastable form."], "adsorption_energy_eV": {"RPA": -7.33, "r²SCAN+rVV10": -7.79, "rev-vdW-DF2": -7.91, "vdW-DF2": -7.6, "RPBE": -7.42}, "agreement": "All the methods agree on the sign.", "structure": {"about": "In Å, from the slab's nearest atom, with z along the outward normal.", "cell_ang": [[10.15, 0.0, 0.0], [-5.075, 8.79, 0.0], [0.0, 0.0, 26.0]], "adsorbate": ["N 0.84 1.45 1.11"], "nearest_atoms_of_the_slab": ["Ta 0.00 0.00 0.00", "Ta 0.00 2.91 -0.01", "Ta 2.52 1.45 -0.01", "N 0.84 1.45 -1.53", "Ta -2.56 1.45 -0.07", "Ta 2.54 -1.49 -0.07", "Ta 2.54 4.40 -0.07", "N 0.83 4.39 -1.52", "N 3.39 2.92 -1.52", "N 3.38 -0.01 -1.52"]}, "run_times": ["the RPA on PBEsol's orbitals, in our DFT code, 2 runs (84 to 85 atoms): 142 to 143 s each on one H100.", "the RPA on PBEsol's orbitals, for the free adsorbate, in our DFT code (1 atoms): 12 s on one H200."]}